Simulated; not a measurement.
{"formula": "SrAu2In2", "space_group": "Pnma", "property": "plasma frequency and Fermi velocity", "method": {"name": "r²SCAN", "program": "The DFT code and BoltzTraP2 26.3.1", "known_error": "In our tests on 28 metals, its plasma frequencies missed the measured ones by 13% in the median and were mostly too high, most of all in the magnets Fe and FeSn, at 1.7 and 2.6 times the measured."}, "notes": ["BoltzTraP2 interpolated the bands from 3520 irreducible k-points. The sums over the Fermi surface are at 300 K, without spin–orbit coupling. The plasma frequency is Drude's, unscreened. All electrons are taken to have one mean free path λ, which isn't calculated. Correlations that make electrons heavier are left out."], "caution": "The crystal's structure or ground state is in some doubt; see the notes after the results.", "values": {"plasma_frequency_eV": 3.85, "rms_fermi_velocity_1e5_m_per_s": 5.8, "resistivity_times_mean_free_path_1e-16_ohm_m2": 20.6, "lowest_plasma_frequency_eV": 3.32, "highest_plasma_frequency_eV": 4.59, "resistivity_times_mean_free_path_along_best_axis_1e-16_ohm_m2": 14.4, "resistivity_times_mean_free_path_along_worst_axis_1e-16_ohm_m2": 28.7}, "structure": {"cell": {"a": 8.627, "b": 4.651, "c": 12.363}, "sites": [["Sr", "4c", 0.2123, 0.25, 0.1674], ["Au", "4c", 0.4063, 0.25, 0.4831], ["Au", "4c", 0.4858, 0.25, 0.8312], ["In", "4c", 0.0958, 0.25, 0.4477], ["In", "4c", 0.1496, 0.25, 0.86]], "relaxed_in": "r²SCAN", "starting_structure": "a measured one from the Crystallography Open Database"}, "ground_state": {"method": "r²SCAN", "program": "dft", "energy_above_hull_meV_per_atom": 0, "magnetic_order": "none"}, "notes_on_the_results": {"notes": ["The plasma frequency is 4.59 eV along b, 3.51 along a and 3.32 along c, with a root mean square of 3.85.", "The resistivity times λ is 14.4 × 10⁻¹⁶ Ω m² along b, 24.3 along a and 28.7 along c, with a harmonic mean of 20.6.", "The remaining notes are on the crystal's structure and ground state.", "Learned potentials relaxed some other structures of this formula and put them higher, and DFT didn't calculate them, so one may still be lower."]}, "run_times": {"this_property": ["r²SCAN single point with band energies, 16 runs (20 atoms, 108 k-points): from 21 s (bands at 36 k-points) to 1.9 min (bands at 704 k-points) on 16 vCPUs (AMD EPYC), summing to 19 min.", "BoltzTraP2, band interpolation and Boltzmann transport, 5 runs (20 atoms): from 3 s (10 bands, 36 irreducible k-points) to 13 s (12 bands, 1,344 irreducible k-points) on 4 vCPUs (Intel Xeon), summing to 28 s.", "BoltzTraP2, band interpolation and Boltzmann transport (20 atoms, 12 bands, 3,520 irreducible k-points): 56 s on 32 vCPUs (AMD EPYC).", "Together these used 5.6 vCPU-hours."]}}